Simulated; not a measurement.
{"formula": "FeIr3", "space_group": "Pm-3m", "property": "magnetic ground state among collinear orders", "method": {"name": "r²SCAN", "program": "our DFT code", "known_error": "On metals of V to Ni other than oxides and halides in our tests, it told rightly whether a magnet has a net moment or is an antiferromagnet in 82 of 96, made strong magnets' net moments 14% too large on average, and gave moments to 13 of 22 that have no magnetic order. Its competing phases and elements may have used one too. Put on one zero, their energies agreed within 0.13 meV per atom in nine of ten, but about one magnetic run in fifty ended in another state."}, "notes": ["The moments are spins alone, and a site's is that within a sphere whose radius is about 0.4 of its atom's shortest bond.", "The values with spin–orbit coupling rest on a further run, with no atom moved and the spins started along c. All the others leave it out.", "A real form can lie above another if it is made at high pressure or temperature. DFT can also misrank two forms, as r²SCAN puts rutile above anatase, and hcp Co above bcc.", "r²SCAN puts the magnetic metals Cr, Fe and Co too low in energy beside many of their compounds, so one that has been made can seem unstable, most of all where that element is among its competing phases.", "r²SCAN can give a metal moments that are too large, or that the real one lacks, and can choose the wrong order."], "caution": "Some of these results are doubtful; see the notes after them.", "structure": {"cell": {"a": 3.806}, "sites": [["Fe", "1a", 0, 0, 0], ["Ir", "3c", 0, 0.5, 0.5]], "relaxed_in": "r²SCAN", "starting_structure": "a calculated one from the Materials Project"}, "values": {"magnetic_order": "antiferromagnetic", "kind_of_order_is_decided_in_this_method": true, "net_moment_μB_per_formula_unit": 0.0, "site_moments_μB": {"Fe": [3.21, -3.21], "Ir": [0.1, -0.1, 0.0]}, "with_spin_orbit": {"sizes_of_spin_moments_μB": {"Fe": 3.18}}, "without_it_on_the_same_k_points": {"sizes_of_spin_moments_μB": {"Fe": 3.2}}, "list_of_orders": [{"order": "the ground state's order (spins opposed in 1/3 of the Fe–Fe pairs at 3.81 Å)", "energy_meV_per_magnetic_atom": -52}, {"order": "spins opposed in 2/3 of the Fe–Fe pairs at 3.81 Å", "energy_meV_per_magnetic_atom": -47}, {"order": "parallel spins", "energy_meV_per_magnetic_atom": 0}, {"order": "spins opposed in all of the Fe–Fe pairs at 3.81 Å", "energy_meV_per_magnetic_atom": 216}]}, "ground_state": {"method": "r²SCAN", "program": "our DFT code", "energy_above_hull_meV_per_atom": 31}, "repeats": [{"of": "relaxation and ground state", "report": ["VASP relaxed FeIr₃ again in r²SCAN, from our DFT code's structure but with its own starting spins, with VASP's own PAW files and energies of the elements. Our DFT code's values are in brackets.", "It has space group Pm-3m, with a = 3.805 Å (3.806 Å).", "Formation energy: −0.085 eV per atom (−0.083).", "Volume: 13.78 Å³ per atom (13.78).", "Net moment: 0.00 μB per formula unit (0.00).", "Largest site moment: 3.21 μB (3.21).", "Magnetism: antiferromagnetic, with no net moment. Spins are opposed in 1/3 of the Fe–Fe pairs at 3.81 Å and in 2/3 at 5.38 Å. The spins form alternating (100) layers, 3.8 Å apart. The moments within atomic spheres, whose radii are about 0.4 of each atom's shortest bond and so grow with it, are Fe ±3.21; Ir ±0.10 and 0.00 μB.", "This is the lowest state found from five collinear starts. On the structure relaxed from parallel spins, rougher runs with fewer k-points give the states these energies in meV per Fe, by the share of Fe–Fe pairs that are opposed: this order (1/3 at 3.81 Å), −52; 2/3 at 3.81 Å, −46; parallel, 0; all at 3.81 Å, +222. With each relaxed and with the full k-points, this state lies 56 meV per Fe below parallel spins. The list leaves out the state without moments, which lies at +933.", "This order strains the crystal by up to 0.6%, which is averaged out in the structure above.", "VASP gave no result for the bands, so that hasn't been repeated."], "run_times": {"this_calculation": ["VASP, r²SCAN single point, 9 runs (light settings): from 54 s (4 atoms, 9×9×9 k-mesh) to 9.8 min (8 atoms, 432 k-points, spin-polarised) on 4 vCPUs, summing to 39 min.", "VASP, r²SCAN single point, 3 runs (8 atoms, 432 k-points, spin-polarised): 4.7 to 7.2 min each on 16 vCPUs, summing to 17 min.", "The learned potential PET-OMat, finite-difference Hessian to precondition DFT's relaxation, 6 runs: from 9 s (8 atoms) to 15 s (4 atoms) on 4 vCPUs (Intel Xeon), summing to 64 s.", "VASP, r²SCAN relaxation (4 atoms, 500 k-points, spin-polarised, 3 steps): 6.9 min on 4 vCPUs (Intel Xeon).", "VASP, r²SCAN relaxation, 5 runs (spin-polarised): from 4.0 min (4 atoms, 2,048 k-points, 3 steps) to 14 min (8 atoms, 192 k-points, 4 steps) on 16 vCPUs, summing to 46 min.", "VASP, r²SCAN single point with band energies, 3 runs (8 atoms, 432 k-points, bands at 121 k-points, spin-polarised): 11 to 14 min each on 16 vCPUs, summing to 36 min.", "Together these used 29 vCPU-hours."]}}], "notes_on_the_results": {"notes": ["By their coarse meshes of k-points, the list's energies can be several meV off.", "Another structure of this formula, one from the Materials Project in space group I4/mmm, lies 16 meV per atom below the crystal.", "Spins are opposed in 1/3 of the Fe–Fe pairs at 3.81 Å and in 2/3 at 5.38 Å. The spins form alternating (100) layers, 3.8 Å apart.", "This is the lowest state found from five collinear starts. The list's distances and energies, per Fe, are from rougher runs with fewer k-points, on the structure relaxed from parallel spins. With the two compared states relaxed and with the full k-points, this state lies 53 meV per Fe below parallel spins. The list leaves out the state without moments, which lies at +920.", "In its magnetic order, a distortion strains the crystal by up to 0.6%, which is averaged out in the structure that is given."]}}